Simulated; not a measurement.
{"subject": "A step of wet etching: the Sc–N bond of Sc(OH)F(H₂O)–NHSc(OH)₂(H₂O), attacked in water by HCl, with 3 further water molecules", "context": "The cluster is a free molecule that stands for one site of ScN, with no lattice to hold it. A metal starts with at most four neighbours here, fewer than it has in many solids, and so may react far more easily than its film. Its levels include its uptake of water, which is taken to be fast, so they aren't like for like with a nonmetal's. It can take up only the case's own few waters, which it shares with any second metal, so it may still have too few. The etchant is met in hydrochloric acid and the SC-2 clean. Clusters and etchants are crossed systematically, so this needn't be a workable etch, and one step's rate isn't a film's etch rate.", "cluster_smiles": "[OH][Sc]([OH])(<-[OH2])[NH:2][Sc:1]([OH])(<-[OH2])[F]", "etchant_smiles": "[ClH:3]", "numbered_atoms": "1 is the centre, 2 leaves it, and 3 or an atom like it attacks. Protons on N, O, S and halogens are free to move, so the names are of the starting forms.", "total_charge": 0, "method": {"search": "A learned potential (OrbMol-v2), with a correction for the solvent that we fitted to DFT, searched at random for the complexes, intermediates and saddles, with protons passing directly or by way of the other molecules. It kept only paths on which the named etchant breaks the named bond, though a water may bind the centre too, and which leave the cluster's other bonds whole. So an attack by another of the molecules, on another bond or on a capping group may be faster. It also left out structures with a further bridge to a metal, which can be much lower. Most of that search ran on a quicker network that we taught to copy the potential, which then refined the lowest. A second search tried more of the waters on each metal, and other ways of sharing them and their protons, at the minima and saddles of the likelier paths, and a third did so again at those that then seemed to decide the barrier. DFT converged those that seemed clearly lower, and ωB97M-V chose among them. B3LYP-D4 binds each of a metal's ligands about 10 kJ/mol more weakly than ωB97M-V. That, and its liking for H₃O⁺, were then allowed for in choosing those forms, the paths and the side wells. All structures are closed shells, so no path by way of radicals, or of the solid's own electrons and holes, was searched.", "structures_and_vibrations": "B3LYP-D4 in PySCF, in a C-PCM continuum of water with SMD's radii (but at least 2 Å for metals), then converged the lowest candidates, followed each saddle downhill to both its ends by relaxations in short steps, and gave the vibrations, by differences of its forces. Its basis is def2-SVP on H to F, and def2-TZVP on heavier atoms without the main groups' f functions, with diffuse functions on N, chalcogens and halogens. Every structure, vibration and energy here is from DFT or beyond. ", "energies": "Final energies are single points by PySCF, in the def2-TZVPD basis with density fitting, in SMD's continuum of water at 25 °C, with SMD18's radii for Br and I and at least 2 Å for each metal. Elements past Kr have def2's scalar-relativistic core potentials, and there is no other relativity, no spin–orbit coupling and no counterpoise correction. The second continuum is C-PCM, with 1.2 times the van der Waals radii (1.32 Å for H, and at least 2.4 Å for metals) and no surface tensions. The values in a vacuum are on the same structures. There most ions with two or more negative charges don't bind their last electrons, which only the basis holds in. CCSD(T) is a composite estimate of its basis limit in a vacuum, with ωB97M-V's solvation energy added: Hartree–Fock in quadruple zeta, MP2's correlation extrapolated from triple and quadruple zeta (both by PySCF), and Psi4's DLPNO-CCSD(T) less its local MP2 in triple zeta, with its normal cut-offs, but for a tight one on pairs and looser ones on triples. The bases are jun-cc-pV(n+d)Z for H, B to F and Al to Cl, cc-pwCVnZ for the d block, and aug-cc-pwCVnZ less its highest diffuse shell for the heavier p block, with core potentials from Cu on. The d block's outer cores and the heavier p block's d shells are correlated, and other cores are frozen. On 14 small reactions of ours, the local approximation was 0.014 eV (0.6% of their mean size) from canonical CCSD(T) on average, and at most 0.04 eV (3%), and bound every complex a little too weakly.", "charges_and_bond_orders": "Charges, Wiberg's bond orders (both in intrinsic atomic orbitals) and frontier levels are ωB97M-V's in SMD. Atoms are numbered by their lines in that point's own structure, and angles are in degrees.", "free_energies": "A free energy adds to each method's energy the zero-point and thermal terms of a rigid rotor and harmonic oscillator, with Grimme's free-rotor entropy for soft modes, at 1 mol/L. Each state is the lowest arrangement that was found for it, with no symmetry number or entropy of conformers, so values are for one bond. Changes of conformer and of hydrogen bonds, the moves of protons away from an intermediate's centre or within the reactants' and products' complexes, and a metal's uptake of water are all taken to be fast.", "barriers_and_rates": "The barrier is the largest rise in free energy along the path, from the separate reactants, their complex, or any intermediate that is reached before that rise's top. B3LYP-D4, with estimated thermal terms, judges which minima off the path are so reached. But where such a minimum seemed deep enough to raise the barrier, and its way in lay within about 30 kJ/mol of that top, ωB97M-V at 25 °C settles it for all methods. Every method's barrier is along the path that is lowest by ωB97M-V, which needn't be its own lowest. Rates are Eyring's, with no tunnelling or recrossing. The continuum is that of pure water at 25 °C at every temperature, which is a rough stand-in for a hot or concentrated bath, and its own entropy is counted in the energy. Bringing molecules together costs a gas's entropy here, so a barrier from the separate reactants probably grows too fast with temperature, by roughly 15 kJ/mol in 100 K, and these rates give no reliable activation energy."}, "known_errors": "These calculations missed their check against measurements, in every method. On 31 measured rates of molecules in water, ωB97M-V's barriers are 13 kJ/mol (17%) off on average, which is over a hundredfold in rate. It orders 49 of 53 clearly different pairs of molecules' rates rightly, but its differences are about as far off as the measured ones are large. Against 19 etch rates of Si, Ge and their compounds, each taken as one site's barrier, it's 27 kJ/mol (30%) off, and orders only 16 of 21 clear pairs rightly, so it doesn't predict selectivities. Its 22 activation energies are 30 kJ/mol (51%) too low on average. No molecule tested an oxidation, fluoride's attack on Si, or any bond of Si or Ge but Si–O, and nothing tested HfO₂, ZrO₂, a low-k film or any III–V compound but AlN. For metals, ωB97M-V's barriers are 15 kJ/mol (29%) too low on average for eight exchanges on dissolved Al and Ga. Against nine etch rates of metals' oxides they are 44 (54%) too low, and order only 8 of 14 clear pairs rightly. In our own tests, three new searches in place of the one, with an earlier and less thorough way of following them up, moved 102 barriers by 4 kJ/mol (6%) on average, 13 of them by over 10, and by at most 26. Converging and vibrating the structures again in a triple-zeta basis on every atom moved 21 smaller cases' barriers by 1.2 kJ/mol (1.4%) on average, and by at most 4. The forces leave out the grid's response. Adding it, on a finer grid, moved 34 structures' free energies by 0.3 kJ/mol on average (0.4% of a typical barrier), and by at most 3.", "separate_reactants": {"about": "The zero of every level is the cluster alone at 1 mol/L, and the etchant together with its waters at 1 mol/L, each in the continuum. That leaves out the coming together of Cl⁻ and H₃O⁺ from a dilute bath, whose free energy is +22 kJ/mol by ωB97M-V at 1 mol/L, from three waters round each. The cluster's form has NH₂(Sc)(Sc) and OH(Sc) in place of the named form's NH(Sc)(Sc) and OH₂(Sc), since none was found that is clearly lower by ωB97M-V. Its metal has taken up no more water there, so the other levels include any that it then binds.", "cluster": {"centre": "Sc6", "centre's_charge": 1.5, "centre's_neighbours": [{"atoms": "Sc6–N5", "group": "NH₂(Sc), which leaves", "length_ang": 2.169, "bond_order": 0.47, "charge": -1.04, "hydrogen_bonds_accepted": 0}, {"atoms": "Sc6–O7", "group": "OH", "length_ang": 1.941, "bond_order": 0.81, "charge": -0.92, "hydrogen_bonds_accepted": 0, "angle_from_the_leaving_atom": 107}, {"atoms": "Sc6–O8", "group": "OH", "length_ang": 2.007, "bond_order": 0.61, "charge": -0.88, "hydrogen_bonds_accepted": 1, "angle_from_the_leaving_atom": 104}, {"atoms": "Sc6–F9", "group": "F", "length_ang": 1.923, "bond_order": 0.66, "charge": -0.62, "hydrogen_bonds_accepted": 0, "angle_from_the_leaving_atom": 109}], "highest_filled_eV": -10.675, "lowest_empty_eV": 0.479}, "etchant_with_its_waters": {"molecules": "Cl⁻ + H₃O⁺ + 2 H₂O", "highest_filled_eV": -9.665}}, "mechanism": "binding first: the metal takes a new group, beside its waters or in place of one, and the bond breaks afterwards", "lowest_path_found": [{"point": "the reactants' complex", "molecules": "Sc₂H₁₅NO₈F⁺ + Cl⁻", "free_energy_at_25_C_kJ_per_mol": {"ωB97M-V": -132.7, "PBE0-D3(BJ)": -110.2, "r²SCAN-D4": -119.7, "LC-ωPBE-D3(BJ)": -122.1, "ωB97M-V in C-PCM": -157.9}, "energy_without_thermal_terms_by_ωB97M-V_kJ_per_mol": -208.9, "centre": "Sc6", "centre's_charge": 1.4, "centre's_neighbours": [{"atoms": "Sc6–N5", "group": "NH₂(Sc), which leaves", "length_ang": 2.207, "bond_order": 0.46, "charge": -1.01, "hydrogen_bonds_accepted": 0}, {"atoms": "Sc6–O7", "group": "OH", "length_ang": 2.013, "bond_order": 0.64, "charge": -0.87, "hydrogen_bonds_accepted": 1, "angle_from_the_leaving_atom": 90}, {"atoms": "Sc6–O8", "group": "OH₂", "length_ang": 2.267, "bond_order": 0.28, "charge": -0.72, "hydrogen_bonds_accepted": 0, "angle_from_the_leaving_atom": 88}, {"atoms": "Sc6–F9", "group": "F", "length_ang": 1.935, "bond_order": 0.65, "charge": -0.62, "hydrogen_bonds_accepted": 0, "angle_from_the_leaving_atom": 100}, {"atoms": "Sc6–O12", "group": "OH₂", "length_ang": 2.23, "bond_order": 0.3, "charge": -0.76, "hydrogen_bonds_accepted": 0, "angle_from_the_leaving_atom": 92}, {"atoms": "Sc6–O13", "group": "OH₂", "length_ang": 2.265, "bond_order": 0.29, "charge": -0.7, "hydrogen_bonds_accepted": 0, "angle_from_the_leaving_atom": 171}]}, {"point": "saddle 1", "what": "Between the two ends of its descents, Sc6–Cl10 forms.", "unstable_mode_per_cm": "80i", "that_mode_mostly_changes": ["Sc6–Cl10"], "free_energy_at_25_C_kJ_per_mol": {"ωB97M-V": -100.0, "PBE0-D3(BJ)": -72.1, "r²SCAN-D4": -85.9, "LC-ωPBE-D3(BJ)": -86.7, "ωB97M-V in C-PCM": -123.7}, "energy_without_thermal_terms_by_ωB97M-V_kJ_per_mol": -181.5, "centre": "Sc6", "centre's_charge": 1.43, "centre's_neighbours": [{"atoms": "Sc6–N5", "group": "NH₂(Sc), which leaves", "length_ang": 2.145, "bond_order": 0.52, "charge": -1.01, "hydrogen_bonds_accepted": 0}, {"atoms": "Sc6–O7", "group": "OH₂", "length_ang": 2.205, "bond_order": 0.34, "charge": -0.74, "hydrogen_bonds_accepted": 0, "angle_from_the_leaving_atom": 84}, {"atoms": "Sc6–F9", "group": "F", "length_ang": 1.943, "bond_order": 0.63, "charge": -0.62, "hydrogen_bonds_accepted": 0, "angle_from_the_leaving_atom": 108}, {"atoms": "Sc6–Cl10", "group": "Cl", "length_ang": 3.178, "bond_order": 0.21, "charge": -0.71, "hydrogen_bonds_accepted": 2, "angle_from_the_leaving_atom": 74}, {"atoms": "Sc6–O11", "group": "OH", "length_ang": 2.021, "bond_order": 0.58, "charge": -0.91, "hydrogen_bonds_accepted": 1, "angle_from_the_leaving_atom": 113}, {"atoms": "Sc6–O12", "group": "OH₂", "length_ang": 2.245, "bond_order": 0.31, "charge": -0.71, "hydrogen_bonds_accepted": 0, "angle_from_the_leaving_atom": 128}]}, {"point": "intermediate 1", "what": "an intermediate with the bond whole, and a new group other than water on the metal", "molecules": "Sc₂H₁₅NO₈ClF", "free_energy_at_25_C_kJ_per_mol": {"ωB97M-V": -142.0, "PBE0-D3(BJ)": -108.7, "r²SCAN-D4": -123.8, "LC-ωPBE-D3(BJ)": -128.6, "ωB97M-V in C-PCM": -173.1}, "energy_without_thermal_terms_by_ωB97M-V_kJ_per_mol": -207.6, "centre": "Sc6", "centre's_charge": 1.28, "centre's_neighbours": [{"atoms": "Sc6–N5", "group": "NH₂(Sc), which leaves", "length_ang": 2.204, "bond_order": 0.44, "charge": -1.0, "hydrogen_bonds_accepted": 0}, {"atoms": "Sc6–O8", "group": "OH", "length_ang": 2.031, "bond_order": 0.6, "charge": -0.87, "hydrogen_bonds_accepted": 1, "angle_from_the_leaving_atom": 98}, {"atoms": "Sc6–F9", "group": "F", "length_ang": 1.949, "bond_order": 0.62, "charge": -0.63, "hydrogen_bonds_accepted": 0, "angle_from_the_leaving_atom": 94}, {"atoms": "Sc6–Cl10", "group": "Cl", "length_ang": 2.539, "bond_order": 0.61, "charge": -0.62, "hydrogen_bonds_accepted": 0, "angle_from_the_leaving_atom": 161}, {"atoms": "Sc6–O11", "group": "OH₂", "length_ang": 2.24, "bond_order": 0.29, "charge": -0.76, "hydrogen_bonds_accepted": 0, "angle_from_the_leaving_atom": 81}, {"atoms": "Sc6–O12", "group": "OH₂", "length_ang": 2.309, "bond_order": 0.25, "charge": -0.72, "hydrogen_bonds_accepted": 0, "angle_from_the_leaving_atom": 85}], "imaginary_modes_counted_as_real_per_cm": ["11i"]}, {"point": "saddle 2", "what": "Between the two ends of its descents, Sc6–N5 breaks and H24 moves from O7 to N5.", "unstable_mode_per_cm": "169i", "that_mode_mostly_changes": ["N5–H24", "N5–Sc6"], "free_energy_at_25_C_kJ_per_mol": {"ωB97M-V": -87.7, "PBE0-D3(BJ)": -63.0, "r²SCAN-D4": -79.3, "LC-ωPBE-D3(BJ)": -77.0, "ωB97M-V in C-PCM": -118.5}, "energy_without_thermal_terms_by_ωB97M-V_kJ_per_mol": -152.5, "centre": "Sc6", "centre's_charge": 1.32, "centre's_neighbours": [{"atoms": "Sc6–N5", "group": "NH₂(Sc), which leaves", "length_ang": 2.853, "bond_order": 0.12, "charge": -1.01, "hydrogen_bonds_accepted": 1}, {"atoms": "Sc6–O7", "group": "OH₂", "length_ang": 2.218, "bond_order": 0.3, "charge": -0.77, "hydrogen_bonds_accepted": 0, "angle_from_the_leaving_atom": 61}, {"atoms": "Sc6–O8", "group": "OH₂", "length_ang": 2.167, "bond_order": 0.35, "charge": -0.75, "hydrogen_bonds_accepted": 0, "angle_from_the_leaving_atom": 86}, {"atoms": "Sc6–F9", "group": "F", "length_ang": 1.911, "bond_order": 0.7, "charge": -0.59, "hydrogen_bonds_accepted": 0, "angle_from_the_leaving_atom": 168}, {"atoms": "Sc6–Cl10", "group": "Cl", "length_ang": 2.478, "bond_order": 0.67, "charge": -0.58, "hydrogen_bonds_accepted": 0, "angle_from_the_leaving_atom": 87}, {"atoms": "Sc6–O12", "group": "OH", "length_ang": 1.999, "bond_order": 0.63, "charge": -0.88, "hydrogen_bonds_accepted": 1, "angle_from_the_leaving_atom": 82}], "other_changing_bonds": [{"atoms": "N5–H24", "length_ang": 1.623, "bond_order": 0.19}, {"atoms": "O7–H24", "length_ang": 1.04, "bond_order": 0.63}]}, {"point": "the products' complex", "molecules": "ScH₇O₄ClF + ScH₈NO₄", "free_energy_at_25_C_kJ_per_mol": {"ωB97M-V": -191.1, "PBE0-D3(BJ)": -166.7, "r²SCAN-D4": -181.2, "LC-ωPBE-D3(BJ)": -183.3, "ωB97M-V in C-PCM": -228.1}, "energy_without_thermal_terms_by_ωB97M-V_kJ_per_mol": -257.9, "centre": "Sc6", "centre's_charge": 1.29, "centre's_neighbours": [{"atoms": "Sc6–N5", "group": "NH₃(Sc), which leaves", "length_ang": 6.157, "bond_order": 0, "charge": -0.81, "hydrogen_bonds_accepted": 0}, {"atoms": "Sc6–O7", "group": "OH₂", "length_ang": 2.178, "bond_order": 0.35, "charge": -0.74, "hydrogen_bonds_accepted": 0}, {"atoms": "Sc6–O8", "group": "OH", "length_ang": 2.008, "bond_order": 0.64, "charge": -0.86, "hydrogen_bonds_accepted": 1}, {"atoms": "Sc6–F9", "group": "F", "length_ang": 1.943, "bond_order": 0.62, "charge": -0.63, "hydrogen_bonds_accepted": 0}, {"atoms": "Sc6–Cl10", "group": "Cl", "length_ang": 2.49, "bond_order": 0.67, "charge": -0.59, "hydrogen_bonds_accepted": 0}, {"atoms": "Sc6–O12", "group": "OH₂", "length_ang": 2.198, "bond_order": 0.33, "charge": -0.75, "hydrogen_bonds_accepted": 0}, {"atoms": "Sc6–O13", "group": "OH₂", "length_ang": 2.294, "bond_order": 0.26, "charge": -0.72, "hydrogen_bonds_accepted": 0}]}], "barrier": {"at_25_C_kJ_per_mol": {"ωB97M-V": 54.3, "PBE0-D3(BJ)": 47.2, "r²SCAN-D4": 44.6, "LC-ωPBE-D3(BJ)": 51.6, "ωB97M-V in C-PCM": 54.6}, "range_over_the_methods_kJ_per_mol": 10.0, "that_range_as_percent_of_ωB97M-V's_barrier": 18, "by_ωB97M-V_it_runs": "from intermediate 1 to saddle 2", "its_parts_by_ωB97M-V_kJ_per_mol": {"energy_in_a_vacuum": 26.5, "the_continuum": 28.7, "zero_point_energy": -3.4, "thermal_enthalpy": -3.3, "minus_T_times_entropy": 5.8}, "the_same_rise_by_the_structures'_B3LYP-D4_kJ_per_mol": 50.6}, "rates": [{"celsius": 25, "barrier_by_ωB97M-V_kJ_per_mol": 54.3, "log10_of_the_rate_per_second_with_1_mol_per_L_of_etchant_with_its_parts_together": {"ωB97M-V": 3.3, "PBE0-D3(BJ)": 4.5, "r²SCAN-D4": 5.0, "LC-ωPBE-D3(BJ)": 3.8, "ωB97M-V in C-PCM": 3.2}}, {"celsius": 80, "barrier_by_ωB97M-V_kJ_per_mol": 55.5, "log10_of_the_rate_per_second_with_1_mol_per_L_of_etchant_with_its_parts_together": {"ωB97M-V": 4.7, "PBE0-D3(BJ)": 5.9, "r²SCAN-D4": 6.1, "LC-ωPBE-D3(BJ)": 5.1, "ωB97M-V in C-PCM": 4.6}}], "net_reaction": {"about": "That bond's reaction with the neutral reagent, between separate molecules in the continuum with no explicit water, each at 1 mol/L but for water, which is pure. The form of [OH][Sc]([OH])(<-[OH2])[NH][Sc]([OH])(<-[OH2])[F] that is used has NH₂(Sc)(Sc) and OH(Sc) in place of the named form's NH(Sc)(Sc) and OH₂(Sc), since none was found that is clearly lower by ωB97M-V. The form of [NH2][Sc]([OH])([OH])<-[OH2] that is used has NH₃(Sc) and OH(Sc) in place of the named form's NH₂(Sc) and OH₂(Sc), since none was found that is clearly lower by ωB97M-V. Against eight measured equilibria, ωB97M-V's net reactions are 28 kJ/mol (109%) too favourable for the four in which HF replaces a borate's OH, and 6 (47%) off on average for the rest.", "smiles": "Cl + [OH][Sc]([OH])(<-[OH2])[NH][Sc]([OH])(<-[OH2])[F] >> [NH2][Sc]([OH])([OH])<-[OH2] + [OH][Sc](<-[OH2])([F])[Cl]", "free_energy_at_25_C_kJ_per_mol": {"ωB97M-V": -113.4, "PBE0-D3(BJ)": -109.1, "r²SCAN-D4": -112.1, "LC-ωPBE-D3(BJ)": -109.3, "CCSD(T)": -114.2, "ωB97M-V in C-PCM": -107.0}, "energy_without_thermal_terms_by_ωB97M-V_kJ_per_mol": -105.4}, "starts_in_the_search": 11122, "series": ["M(OH)F(H₂O)–NHM(OH)₂(H₂O), in which what changes is the element M", "Sc(OH)F(H₂O)–NHSc(OH)₂(H₂O) with each etchant"], "structures_ang": {"the separate cluster": ["O 1.327 1.526 -0.744", "Sc -0.676 1.460 -0.039", "O -0.676 1.663 1.877", "O -1.820 2.627 -1.067", "N -1.142 -0.612 -0.414", "Sc 0.516 -1.972 -0.096", "O 0.380 -2.625 1.726", "O 2.148 -0.828 -0.343", "F 0.435 -3.358 -1.425", "H 1.531 1.845 -1.637", "H -1.062 2.280 2.512", "H -2.360 3.394 -0.833", "H -1.482 -0.716 -1.378", "H -1.925 -0.901 0.185", "H 0.114 -3.496 2.053", "H 1.775 0.596 -0.621", "H 2.917 -0.884 0.242"], "the reactants' complex": ["O 3.933 -0.499 0.430", "Sc 2.094 -0.274 -0.171", "O 1.403 -0.206 -2.055", "O 1.627 -2.430 -0.194", "N 0.536 -0.026 1.325", "Sc -1.362 0.783 0.545", "O -0.383 2.386 -0.180", "O -2.348 -1.169 1.143", "F -2.116 1.518 2.169", "Cl -1.262 -3.393 -0.713", "O 2.130 1.920 -0.204", "O -1.129 -0.312 -1.384", "O -3.339 1.300 -0.432", "H 4.772 -0.543 -0.047", "H 1.618 0.538 -2.635", "H 0.700 -2.750 -0.360", "H 1.975 -2.982 0.525", "H 0.357 -0.906 1.818", "H -0.720 3.291 -0.134", "H -2.341 -1.395 2.086", "H -2.044 -1.980 0.662", "H 0.858 0.629 2.046", "H 2.583 2.366 0.529", "H 1.154 2.240 -0.192", "H -0.191 -0.231 -1.752", "H -1.275 -1.284 -1.325", "H -3.380 1.354 -1.400", "H -3.850 2.055 -0.100"], "saddle 1": ["O 1.110 1.448 0.543", "Sc -0.241 1.079 -1.210", "O -0.955 1.106 -3.048", "O 0.637 3.117 -1.652", "N -0.823 -0.989 -0.615", "Sc -0.552 -1.539 1.441", "O -1.998 0.079 1.833", "O 1.689 0.143 -1.925", "F -2.045 -2.660 1.978", "Cl 2.188 -2.220 -0.019", "O 0.699 -0.297 2.428", "O 0.592 -3.285 2.267", "O -1.808 1.735 -0.104", "H 0.996 0.800 1.319", "H -0.433 1.117 -3.861", "H 0.918 3.702 -0.930", "H 0.209 3.684 -2.312", "H -1.821 -1.064 -0.839", "H -1.979 0.803 1.102", "H 1.950 -0.622 -1.348", "H 1.668 -0.209 -2.829", "H -0.349 -1.651 -1.234", "H 1.566 -0.654 2.669", "H 2.060 1.474 0.355", "H 0.139 -4.144 2.269", "H 1.379 -3.380 1.688", "H -1.885 2.665 0.150", "H -2.913 -0.237 1.880"], "intermediate 1": ["O 2.394 2.106 0.025", "Sc 0.701 1.276 -0.555", "O -0.973 0.617 -1.830", "O 0.402 3.086 -1.929", "N 0.850 -0.695 0.410", "Sc -0.904 -1.958 0.840", "O 1.861 0.413 -2.340", "O -2.096 -1.346 -0.687", "F -0.179 -3.498 -0.110", "Cl -2.760 -3.140 2.107", "O -1.445 -0.173 2.082", "O 0.286 -2.589 2.715", "O -0.572 1.925 0.876", "H 3.135 2.408 -0.516", "H -0.848 0.438 -2.773", "H 0.769 3.935 -1.634", "H -0.498 3.280 -2.234", "H 1.521 -1.269 -0.110", "H 2.796 0.196 -2.198", "H -3.020 -1.121 -0.508", "H -1.472 -0.193 -1.425", "H 1.311 -0.508 1.307", "H -1.152 0.709 1.659", "H -2.373 -0.074 2.339", "H -0.100 -3.319 3.224", "H 1.224 -2.813 2.602", "H -0.341 2.657 1.464", "H 1.482 -0.352 -2.800"], "saddle 2": ["O -0.935 1.687 0.911", "Sc 0.759 1.220 -0.110", "O -0.441 0.491 -1.848", "O 2.445 1.112 -1.657", "N 0.936 -0.879 0.368", "Sc -1.551 -2.262 0.570", "O -0.340 -1.950 2.401", "O -2.405 -0.348 1.121", "F -3.167 -3.130 1.106", "Cl -0.268 -4.328 0.092", "O 2.077 1.929 1.179", "O -1.706 -1.703 -1.344", "O 0.489 3.189 -1.268", "H -1.817 0.511 1.069", "H -0.973 -0.363 -1.698", "H 3.327 0.871 -1.332", "H 2.291 0.551 -2.434", "H 0.946 -1.481 -0.463", "H 0.131 -2.718 2.762", "H -0.895 2.203 1.728", "H -2.866 -0.318 1.973", "H 1.861 -1.034 0.782", "H 3.041 1.955 1.116", "H 0.311 -1.482 1.738", "H -1.037 1.124 -2.277", "H -1.517 -2.346 -2.042", "H 1.283 3.602 -1.645", "H 0.023 3.899 -0.799"], "the products' complex": ["O 3.038 2.243 -1.488", "Sc 1.779 0.941 -0.720", "O 0.023 2.129 -1.239", "O 1.004 -0.567 -1.801", "N 3.554 -0.419 -0.139", "Sc -2.590 -0.463 0.269", "O -1.210 0.430 1.699", "O -2.201 0.900 -1.153", "F -3.987 0.465 1.250", "Cl -4.116 -1.866 -1.111", "O 1.235 0.968 1.225", "O -0.824 -1.626 -0.331", "O -2.695 -2.170 1.797", "H 3.994 2.302 -1.364", "H -0.094 2.999 -0.829", "H 1.525 -1.210 -2.302", "H -0.091 -1.243 -0.932", "H 4.215 0.042 0.493", "H -0.216 0.639 1.525", "H -2.600 0.854 -2.033", "H -0.894 1.657 -1.211", "H 3.250 -1.275 0.333", "H 1.818 0.702 1.949", "H -1.556 1.144 2.254", "H -3.478 -2.743 1.771", "H -0.389 -2.202 0.315", "H 4.095 -0.715 -0.956", "H -2.587 -1.916 2.728"]}, "run_times": ["search by a learned potential (OrbMol-v2) plus a model of solvation (28 atoms): 974 s on 32 vCPUs (Intel Xeon).", "convergence of saddles, with the descents to their ends, by B3LYP-D4 in C-PCM water, in PySCF, 4 runs (28 atoms): 883 to 1,574 s each on 16 vCPUs (AMD EPYC, Intel Xeon).", "relaxation of the lowest candidates by B3LYP-D4 in C-PCM water, in PySCF, 6 runs (28 atoms): 391 to 1,031 s each on 16 vCPUs (AMD EPYC, Intel Xeon).", "search by a learned potential (OrbMol-v2) plus a model of solvation, 11 runs (11 to 28 atoms): 44 to 1,121 s each on 16 vCPUs (AMD EPYC, Intel Xeon).", "vibrations by B3LYP-D4 in C-PCM water, in PySCF, 7 runs (28 atoms): 666 to 1,053 s each on 32 vCPUs (AMD EPYC, Intel Xeon).", "def2-TZVPD single points in PySCF, in four functionals in SMD water, and in ωB97M-V also in C-PCM and a vacuum, 10 runs (28 atoms): 791 to 1,588 s each on 8 vCPUs (AMD EPYC, Intel Xeon).", "relaxation of the lowest candidates by B3LYP-D4 in C-PCM water, in PySCF (17 atoms): 390 s on 8 vCPUs (AMD EPYC).", "vibrations by B3LYP-D4 in C-PCM water, in PySCF (17 atoms): 359 s on 16 vCPUs (AMD EPYC).", "relaxation of the lowest candidates by B3LYP-D4 in C-PCM water, in PySCF, 4 runs (2 to 11 atoms): 16 to 324 s each on 4 vCPUs (AMD EPYC).", "vibrations by B3LYP-D4 in C-PCM water, in PySCF, 4 runs (2 to 11 atoms): 7 to 174 s each on 4 vCPUs (AMD EPYC, Intel Xeon).", "search by a learned potential (OrbMol-v2) plus a model of solvation, 2 runs (2 to 8 atoms): 9 to 255 s each on 4 vCPUs (AMD EPYC).", "def2-TZVPD single points in PySCF, in four functionals in SMD water, and in ωB97M-V also in C-PCM and a vacuum, 5 runs (2 to 17 atoms): 9 to 539 s each on 4 vCPUs (AMD EPYC, Intel Xeon)."]}